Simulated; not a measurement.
{"formula": "Rb3Sc(BO3)2", "space_group": "P-3m1", "property": "effective masses", "method": {"name": "r²SCAN without spin–orbit coupling or phonons, as the bare bands' conductivity masses, averaged over each edge's carriers at 300 K", "program": "The DFT code and BoltzTraP2 26.3.1", "known_error": "In our tests against HSE06 with spin–orbit coupling, r²SCAN's mean masses were 8% off for the electrons of 12 semiconductors and 13% off for the holes of nine, which were mostly too light."}, "notes": ["A carrier's mass is the harmonic mean over directions.", "The distance to the next band is the least at one k-point, among the states within 0.1 eV of the edge.", "Values are capped at 50 mₑ. A heavier mass is only rough, and the interpolation's noise can make it far too light.", "The remaining notes are on the crystal's structure and ground state.", "The gap in r²SCAN is typically 20 to 30% too narrow, by our tests."], "values": {"electron_mass_mₑ": 0.62, "electron_masses_by_direction_mₑ": {"in the ab plane": 0.75, "along c": 0.46}, "electron_density_of_states_mass_mₑ": 0.63, "effective_density_of_conduction_states_at_300_K_per_cm3": 1.2e+19, "conduction_bottom_at": "Γ", "distance_to_the_next_conduction_band_eV": 1.07, "hole_mass_mₑ": 1.9, "hole_masses_by_direction_mₑ": {"in the ab plane": 1.3, "along c": "over 50"}, "hole_density_of_states_mass_mₑ": 3.6, "effective_density_of_valence_states_at_300_K_per_cm3": 1.7e+20, "valence_top_at": "Γ", "distance_to_the_next_valence_band_eV": 0.3}, "structure": {"cell": {"a": 5.445, "c": 6.961}, "sites": [["Rb", "1a", 0, 0, 0], ["Rb", "2d", "1/3", "2/3", 0.2371], ["Sc", "1b", 0, 0, 0.5], ["B", "2d", "1/3", "2/3", 0.6751], ["O", "6i", 0.1861, 0.8139, 0.6773]], "relaxed_in": "r²SCAN", "starting_structure": "a calculated one from the Alexandria database"}, "ground_state": {"method": "r²SCAN", "program": "dft", "energy_above_hull_meV_per_atom": 12, "magnetic_order": "none"}, "notes_on_the_results": {"notes": ["Holes, whose edge lies at Γ: 1.28 mₑ in the ab plane and 640 along c, with a harmonic mean of 1.91. Their density-of-states mass, with all bands and valleys, is 3.63 mₑ. At the edge's own wavevector, the next band lies 0.32 eV lower. Among the states within 0.1 eV of the edge, that vertical distance falls to about 0.30 eV."]}, "run_times": {"this_property": ["r²SCAN single point with band energies, 2 runs (12 atoms, 72 k-points): 13 s (bands at 38 k-points) and 17 s (bands at 99 k-points) on 4 vCPUs (Intel Xeon).", "r²SCAN single point with band energies, 3 runs (12 atoms, 72 k-points): from 4 s (bands at 153 k-points) to 10 s (bands at 320 k-points) on 16 vCPUs, summing to 22 s.", "BoltzTraP2, band interpolation and Boltzmann transport (12 atoms, 3 bands, 262 irreducible k-points): 3 s on 4 vCPUs (Intel Xeon).", "Together these used 8.1 vCPU-minutes."]}}